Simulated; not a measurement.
{"formula": "NaBrO3", "space_group": "P2_13", "property": "sound speeds, the Debye temperature, and rough estimates of the thermal conductivity", "method": {"name": "Christoffel's equation for sound, starting from the crystal as relaxed in r²SCAN", "program": "VASP 6.6.1", "run_in": "r²SCAN", "by_quantity": ["Debye temperature, longitudinal speed of sound, transverse speed of sound: r²SCAN, from the elastic constants"], "in_general": "The elastic constants, from strained cells in the ground state's own method, give the speeds and the Debye temperature. Cahill's model gives the conductivity of a glass, and Slack's formula a rough one for the crystal, with no scattering calculated and the anharmonicity guessed from Poisson's ratio. In our test on 51 measured crystals, with r²SCAN's elastic constants, Slack's was typically off by a factor of 2.6, either way. The ground state's own program gives the stresses. Our own scripts fit the elastic constants to them, and apply the published formulas."}, "structure": {"cell": {"a": 6.66}, "sites": [["Na", "4a", 0.0772, 0.0772, 0.0772], ["Br", "4a", 0.4038, 0.4038, 0.4038], ["O", "12b", 0.0055, 0.2151, 0.4009]], "relaxed_in": "r²SCAN", "starting_structure": "a measured one from the Crystallography Open Database"}, "values": {"longitudinal_sound_speed_of_a_polycrystal_in_km/s": 4.18, "shear_sound_speed_of_a_polycrystal_in_km/s": 2.38, "Debye_mean_of_the_sound_speeds_in_km/s": 2.64, "highest_sound_speed_in_any_direction_in_km/s": 4.34, "lowest_sound_speed_in_any_direction_in_km/s": 2.25, "acoustic_impedance_of_a_polycrystal_in_MRayl": 14.2, "Debye_temperature_from_the_elastic_constants_in_K": 321, "least_lattice_thermal_conductivity_at_300_K_by_Cahill's_model_in_W/(m_K)": 0.77, "lattice_thermal_conductivity_at_300_K_by_Slack's_formula_in_W/(m_K)": 1.5}, "notes_on_the_results": {"notes": ["Sound, from the elastic constants by VASP's r²SCAN: in a polycrystal 4.18 km/s lengthwise and 2.38 in shear, from a bulk modulus of 33.5 GPa, a shear modulus of 19.3 GPa and a density of 3.39 g/cm³. Its acoustic impedance is 14.2 MRayl.", "The three waves' speeds in km/s are 4.34, 2.25 and 2.25 along a. Over all directions they range from 2.25 to 4.34.", "Debye temperature: 321 K, from a mean speed of 2.64 km/s, which is over the single crystal's directions and weights the slowest waves most.", "Cahill's model gives 0.77 W/(m K) at 300 K for the conductivity that its lattice would have as a glass, which is roughly the least that it could have.", "Slack's formula gives 1.5 W/(m K) at 300 K, for 20 atoms in the primitive cell and a Grüneisen parameter of 1.54, which is only guessed from Poisson's ratio, 0.26. No scattering of phonons was calculated."]}, "run_times": {"this_calculation": ["The learned potential PET-OMat, finite-difference Hessian to precondition DFT's relaxation, 3 runs (20 atoms): 13 to 15 s each on 4 vCPUs (AMD EPYC), summing to 43 s.", "VASP, r²SCAN relaxation in a fixed cell for the elastic constants, 3 runs (20 atoms, 54 k-points): from 8.2 min (3 steps) to 22 min (6 steps) on 16 vCPUs (AMD EPYC), summing to 44 min.", "Together these used 12 vCPU-hours."]}}